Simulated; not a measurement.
{"formula": "GeSiO4", "space_group": "P3_121", "property": "point defect", "of": {"defect": "Si on Ge's site"}, "method": {"name": "DD-RSH-CAM supercell at one k-point, with the atoms held where r²SCAN left them after a search in PBEsol, and corrected for its size", "program": "VASP 6.6.1, with our DFT code for the band gap and the permittivities, and pydefect 0.10.1 for the correction", "known_error": "This sort of defect wasn't checked systematically, but donors' levels deeper than 0.1 eV were 0.4 eV from measured ones on average, and anion vacancies' 0.2 eV."}, "notes": ["Charges from +2 to −2 were calculated, in a supercell of 72 atoms whose images lie 9.9 Å apart. There, at one mean-value k-point, away from Γ, VASP relaxed 13 defect structures with PBEsol, and then, with r²SCAN, the best at each charge that the defect held. A relaxation stops, often at its first step in the second functional, once it is predicted to gain under 4 meV more in the first or 8 meV in the second, and that gain is counted. One that runs out of steps may have up to 50 meV left. The size correction (after Kumagai and Oba) uses a static permittivity of 5.1 to 5.3 by axis.", "An electron that might trap itself beside it wasn't sought. Only the nearest neighbours are listed, so longer bonds may be left out.", "In our tests on nine oxides of Zn, Cd or main-group metals, DD-RSH-CAM's gap was always wider than the measured one, by 0.7 eV on average. So this gap may be too wide, and levels may lie nearer one edge or both than is given.", "The remaining notes are on the crystal's structure and ground state.", "The gap in r²SCAN is typically 20 to 30% too narrow, by our tests."], "caution": "Some of these results are doubtful; see the notes after them.", "values": {"host_band_gap_eV": 9.34, "stable_charges": null, "transition_levels": [{"charges": "+1/0", "above_valence_band_eV": null, "below_conduction_band_eV": null}]}, "structure": {"cell": {"a": 4.95, "c": 11.063}, "sites": [["Ge", "3a", 0.4577, 0, "1/3"], ["Si", "3b", 0.4588, 0, "5/6"], ["O", "6c", 0.1063, 0.7015, 0.2791], ["O", "6c", 0.1254, 0.7195, 0.7867]], "relaxed_in": "r²SCAN", "starting_structure": "an ordered model of a disordered alloy, made by putting other elements into a structure from the Materials Project or the Crystallography Open Database and relaxing it with the learned potential PET-OMat"}, "ground_state": {"method": "r²SCAN", "program": "our DFT code", "energy_above_hull_meV_per_atom": 41, "magnetic_order": "none"}, "notes_on_the_results": {"notes": ["VASP then ran DD-RSH-CAM on two of the defect's structures and on the perfect cell, with the atoms held. Those are the states that were stable in r²SCAN or might become so, and the hybrid hasn't tested any other charge. The valence-band top is the perfect cell's highest level, moved by r²SCAN's step from its k-point to the true top, and the gap of 9.3 eV is DD-RSH-CAM's by our DFT code. DD-RSH-CAM's share of exact exchange falls from 100% at short range to 38% at long range, which is the inverse of the crystal's electronic permittivity, and is half way between at 0.3 Å.", "The study in r²SCAN has these doubts. A hole traps itself beside it by 0.81 eV, and in the perfect crystal by 0.80 eV, so the defect hardly binds it, and the energy and levels at a charge of +1 aren't counted. The hybrid ran only on its structures, so a level beside a charge of +1 isn't settled here either.", "As the Fermi level rises through the gap, the defect's charge seems to go from +1 to 0. (+1/0) isn't settled, and came out 1.60 eV above the valence-band top and 7.74 eV below the conduction-band bottom. No negative state was found to be stable in the gap.", "Counting from the valence-band top, the study from r²SCAN's energies, in HSE06's gap of 6.5 eV, has (+1/0) at 0.81 eV. That puts (+1/0) 5.70 eV below HSE06's conduction-band bottom. That study's energy at a charge of +1 isn't plain r²SCAN's, whose self-interaction tends to spread a carrier. The trapped hole's energy is taken from its orbital, as calculated in the same structure without that carrier. Not all of that study's levels are settled.", "At a charge of 0, it has 4 O at 1.62 Å, where Ge had 4 O at 1.74 Å. At a charge of +1, with one unpaired electron and 81% of the atoms' spin on one O, it has 4 O at 1.59 to 1.72 Å, where Ge had 4 O at 1.74 Å.", "At a charge of +1, DD-RSH-CAM leaves a force of 1.7 eV/Å, net of any in the perfect cell, on an atom, so that state might gain up to some tenths of an eV by relaxing. With self-interaction taken out, the study in r²SCAN traps a hole 0.81 eV from the valence-band top, at a charge of +1. Methods can differ by half an eV or more on such a carrier, even on one structure."]}, "run_times": {"this_property": ["Our DFT code, r²SCAN DFPT permittivity and Born charges with their ground state (18 atoms, 50 k-points, 50-point k-mesh for the density and further k-points of its own for the field's response): 11 s on 16 vCPUs (AMD EPYC).", "Our DFT code, RPA@r²SCAN dielectric matrix at one q-point with its ground state (18 atoms, 4 k-points, 979 empty bands, 150 eV screening cutoff): 12 s on 16 vCPUs (AMD EPYC).", "Our DFT code, DD-RSH-CAM single point (18 atoms, 36 k-points): 27 s on 16 vCPUs (AMD EPYC).", "Our DFT code, DD-RSH-CAM's screened stand-in single point with band energies (18 atoms, 36 k-points, bands at 1 k-point): 49 s on 16 vCPUs (AMD EPYC).", "Our DFT code, r²SCAN single point (18 atoms, 50 k-points): 7 s on 4 vCPUs (AMD EPYC).", "Our DFT code, HSE06 single point with band energies (18 atoms, 36 k-points, bands at 1 k-point): 31 s on 16 vCPUs (AMD EPYC).", "Our DFT code, r²SCAN single point with band energies (18 atoms, 108 k-points, bands at 4 k-points): 14 s on 4 vCPUs (AMD EPYC).", "Our DFT code, r²SCAN DFPT Γ-point phonons, permittivity and Born charges with their ground state (18 atoms, 50 k-points, 50-point k-mesh for the density and further k-points of its own for the field's response): 34 s on 16 vCPUs (AMD EPYC).", "pydefect, finite-size charge corrections, 18 runs: 2 to 5 s each on 4 vCPUs, summing to 49 s.", "Its runs, timed or not, include those on the perfect crystal, and the semilocal search for the defect's structures."]}}